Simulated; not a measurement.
{"formula": "KLuW2O8", "space_group": "C2/c", "property": "relaxed structure and ground state", "method": {"name": "revPBE+D3", "program": "dft", "in_general": "The crystal is relaxed with density functional theory in a plane-wave PAW code, using revPBE+D3, with spin. That is revPBE, a GGA functional, with the D3(BJ) correction for dispersion forces. DFT starts from a learned potential's guess (PET-MAD or PET-OMat) where that lies near the starting structure, and from the starting structure too where the guess goes far. A few collinear magnetic orders are tried wherever a moment survives, and the relaxation keeps the starting symmetry unless such an order lowers it. All this is at 0 K, for perfectly ordered crystals, without zero-point energy, spin–orbit coupling or a Hubbard U."}, "structure": {"cell": {"a": 10.712, "b": 10.276, "c": 7.552, "beta": 130.91}, "sites": [["K", "4e", 0, 0.1998, 0.25], ["Lu", "4e", 0, 0.7734, 0.25], ["W", "8f", 0.1973, 0.4991, 0.2356], ["O", "8f", 0.0216, 0.39, 0.9662], ["O", "8f", 0.1264, 0.085, 0.69], ["O", "8f", 0.1917, 0.4225, 0.4441], ["O", "8f", 0.2195, 0.1574, 0.1205]], "relaxed_in": "revPBE+D3", "starting_structure": "a measured one from the Crystallography Open Database", "before_relaxation": {"space_group": "C2/c", "cell": {"a": 10.591, "b": 10.245, "c": 7.5, "beta": 130.73}, "sites": [["K", "4e", 0, 0.201, 0.25], ["Lu", "4e", 0, 0.7718, 0.25], ["W", "8f", 0.1971, 0.4999, 0.2356], ["O", "8f", 0.0233, 0.3894, 0.9686], ["O", "8f", 0.1266, 0.083, 0.6891], ["O", "8f", 0.1901, 0.4232, 0.4421], ["O", "8f", 0.2212, 0.1588, 0.1218]]}}, "values": {"volume_Å3_per_atom": 13.09, "density_g_per_cm3": 7.5, "formation_energy_eV_per_atom": -2.467, "band_gap_eV": 3.63, "least_direct_gap_eV": 3.64, "magnetic_order": "none"}, "measured": ["Measured at an unlisted temperature: a = 10.591 Å, b = 10.245 Å, c = 7.500 Å and β = 130.73° (Wang et al., Crystal Growth & Design, 2005; COD 4505086). The relaxed volume is 1.9% larger. In the measured cell, the relaxed fractional coordinates put every atom within 0.03 Å of its measured place."], "notes_on_the_results": {"notes": ["Relaxed KLuW₂O₈: space group C2/c, 24 atoms in the primitive cell, 13.09 Å³ per atom, 7.50 g/cm³", "Neighbours: K has 12 O at 2.77 to 3.38 Å [2 more O at 3.88 Å]. Lu has 8 O (6 at 2.23 to 2.29 and 2 at 2.75 Å). W has 6 O at 1.80 to 2.31 Å [WO₆ octahedron, uneven bonds, angles 73 to 104°]. O1 has 2 W at 1.98 and 2.11 Å, 1 Lu at 2.25 Å and 1 K at 3.02 Å. O2 has 1 W at 1.80 Å, 1 Lu at 2.23 Å and 2 K at 2.89 and 3.38 Å. O3 has 2 W at 1.80 and 2.31 Å (133° apart) and 2 K at 2.77 and 2.80 Å. O4 has 1 W at 1.83 Å, 2 Lu at 2.29 and 2.75 Å and 1 K at 3.11 Å. The shortest W–W distance is 3.29 Å, Lu–W 3.57 Å, K–W 3.64 Å and K–Lu 3.79 Å.", "Formation energy: −2.467 eV per atom, from bcc K (space group Im-3m), hcp Lu (space group P6_3/mmc), bcc W (space group Im-3m) and O₂ molecules.", "Magnetism: no moments survive from a start with parallel spins.", "Band gap (revPBE+D3): 3.63 eV, indirect, from the zone-boundary point k = (0, 1, 0) to a point near k = (0, 0.28, 0). The least direct gap is 3.64 eV, at a point near k = (0, 0.41, 0). Here k is in the reciprocal axes of the conventional cell."]}, "run_times": {"this_calculation": ["revPBE+D3 single point, 2 runs (24 atoms): 12 s (3×3×3 k-mesh, spin-polarised) and 16 s (5×5×5 k-mesh) on 4 vCPUs (AMD EPYC).", "revPBE+D3 relaxation (24 atoms, 3×3×3 k-mesh, 8 steps): 14 s on 4 vCPUs (AMD EPYC).", "revPBE+D3 single point with band energies (24 atoms, 3×3×3 k-mesh, bands at 77 k-points): 10 s on 16 vCPUs (AMD EPYC).", "revPBE+D3 single point with band energies (24 atoms, 3×3×3 k-mesh, bands at 31 k-points): 13 s on 4 vCPUs (AMD EPYC).", "s-dftd3, D3 dispersion energies at several volumes (24 atoms): 1 s on 4 vCPUs (AMD EPYC).", "Together these used 6.4 vCPU-minutes."]}}